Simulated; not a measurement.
{"formula": "CsVO3", "space_group": "Pbcm", "property": "relaxed structure and ground state", "method": {"name": "r²SCANh", "program": "dft", "in_general": "The crystal is relaxed with density functional theory in a plane-wave PAW code, using r²SCANh, a hybrid of r²SCAN with a tenth of exact exchange, with spin. DFT starts from a learned potential's guess (PET-MAD or PET-OMat) where that lies near the starting structure, and from the starting structure too where the guess goes far. A few collinear magnetic orders are tried wherever a moment survives, and the relaxation keeps the starting symmetry unless such an order lowers it. All this is at 0 K, for perfectly ordered crystals, without zero-point energy, spin–orbit coupling, a Hubbard U or long-range dispersion forces. Here r²SCAN relaxes each crystal first and searches its magnetic orders. r²SCANh then relaxes it again on a coarser k-mesh, and its energy is corrected to the usual mesh by the change that r²SCAN shows between the two. That leaves an error of about 2 meV per atom in an insulator, and up to 20 in a metal. Where both functionals give a crystal no moments and a gap of over 0.15 eV, and r²SCAN shows that the coarser mesh displaces its structure, that is corrected in the same way."}, "values": {"volume_Å3_per_atom": 19.33, "density_g_per_cm3": 3.98, "band_gap_eV": 4.45, "least_direct_gap_eV": 4.47, "magnetic_order": "none"}, "structure": {"cell": {"a": 5.455, "b": 12.291, "c": 5.767}, "sites": [["Cs", "4d", 0.0864, 0.0977, 0.25], ["V", "4d", 0.4492, 0.8278, 0.25], ["O", "4c", 0.4597, 0.25, 0], ["O", "4d", 0.1528, 0.8473, 0.25], ["O", "4d", 0.4105, 0.4444, 0.25]], "relaxed_in": "r²SCANh", "starting_structure": "a measured one from the Crystallography Open Database", "before_relaxation": {"space_group": "Pbcm", "cell": {"a": 5.393, "b": 12.249, "c": 5.786}, "sites": [["Cs", "4d", 0.0817, 0.099, 0.25], ["V", "4d", 0.4511, 0.8277, 0.25], ["O", "4c", 0.4545, 0.25, 0], ["O", "4d", 0.1512, 0.8459, 0.25], ["O", "4d", 0.4099, 0.4467, 0.25]]}}, "measured": ["Measured at an unlisted temperature: a = 5.393 Å, b = 12.249 Å and c = 5.786 Å (Hawthorne and Calvo, Journal of Solid State Chemistry 22, 157, 1977; COD 1527493). The relaxed volume is 1.2% larger. In the measured cell, the relaxed fractional coordinates put every atom within 0.03 Å of its measured place."], "notes_on_the_results": {"notes": ["Relaxed CsVO₃: space group Pbcm, 20 atoms in the primitive cell, 19.33 Å³ per atom, 3.98 g/cm³", "Neighbours: Cs has 10 O at 3.10 to 3.42 Å. V has 4 O (1 at 1.62, 1 at 1.63 and 2 at 1.80 Å) [VO₄ tetrahedron, uneven bonds]. O1 has 2 V at 1.80 Å (148° apart) and 2 Cs at 3.12 Å. O2 has 1 V at 1.63 Å and 4 Cs (1 at 3.10, 2 at 3.24 and 1 at 3.33 Å). O3 has 1 V at 1.62 Å and 4 Cs (1 at 3.30, 1 at 3.33 and 2 at 3.42 Å). The shortest V–V distance is 3.46 Å, Cs–V 3.80 Å and Cs–Cs 3.87 Å.", "Formation energy: −2.561 eV per atom, from bcc Cs (space group Im-3m), bcc V (space group Im-3m) and O₂ molecules.", "Magnetism: no moments.", "r²SCAN had relaxed the crystal to 19.42 Å³ per atom.", "Band gap (r²SCANh): 4.45 eV, indirect, from a point near k = (0.5, 0, 0.36) to the zone-boundary point k = (0.5, 0, 0). The least direct gap is 4.47 eV, at the zone-boundary point k = (0.5, 0, 0). On this structure r²SCAN's gap is 3.56 eV, and its least direct gap is 3.57 eV. Here k is in the reciprocal axes of the conventional cell."]}, "run_times": {"this_calculation": ["r²SCAN single point, 4 runs (20 atoms): from 8 s (8 k-points) to 23 s (100 k-points) on 4 vCPUs (AMD EPYC), summing to 72 s.", "r²SCAN relaxation (20 atoms, 24 k-points, 8 steps): 7 s on 16 vCPUs (AMD EPYC).", "r²SCANh relaxation (20 atoms, 8 k-points, 5 steps): 21 s on 16 vCPUs (AMD EPYC).", "r²SCAN single point with band energies (20 atoms, 24 k-points, bands at 58 k-points): 10 s on 16 vCPUs (AMD EPYC).", "r²SCAN single point with band energies (20 atoms, 24 k-points, bands at 11 k-points): 11 s on 4 vCPUs (AMD EPYC).", "r²SCANh single point with band energies (20 atoms, 18 k-points, bands at 2 k-points): 25 s on 16 vCPUs (AMD EPYC).", "Together these used 22 vCPU-minutes."]}}